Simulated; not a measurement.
{"formula": "Sr2Ga7Si", "space_group": "P-4m2", "property": "optical response and colour of a metal", "method": {"name": "r²SCAN", "program": "dft", "known_error": "In our tests on 21 metals, its reflectance near 633 nm missed the measured one by 4 percentage points in the median, but by 19 to 28 in copper, TiN and AuAl₂, and in an earlier test by 38 in VN."}, "notes": ["The spectrum is that of independent particles, without local fields or spin–orbit coupling. The free electrons' damping isn't calculated, but taken as 0.1 eV. The transitions between bands are smeared by 0.1 eV, and their lifetimes, which would smooth peaks and dips, are left out.", "A reflectance is a flat surface's at normal incidence, and the colour is that of its mirror reflection in daylight. They and ε are means over polarisations. The film is free-standing and has that mean ε, and the sunlight is AM1.5G. The sphere is far smaller than the wavelength, and a value for a range is a mean over photon energy. The dip is the lowest clear local minimum from 390 to 750 nm, and its place is only rough.", "The lowest plasmon is taken as the first energy at which ε₁ rises through zero with an ε₂ under 2, or under 5 if that zero is sharp. The strongest peak of energy loss can lie far higher. Over 8 eV ε₁ often grazes zero, so the plasmon can be many eV wide, and another zero could have counted. Its energy hasn't been tested against measurement."], "structure": {"cell": {"a": 4.468, "c": 10.446}, "sites": [["Sr", "2g", 0, 0.5, 0.2522], ["Ga", "1a", 0, 0, 0], ["Ga", "1b", 0.5, 0.5, 0], ["Ga", "1c", 0.5, 0.5, 0.5], ["Ga", "2g", 0, 0.5, 0.6265], ["Ga", "2g", 0, 0.5, 0.8675], ["Si", "1d", 0, 0, 0.5]], "relaxed_in": "r²SCAN", "starting_structure": "a guess, made by putting other elements into a known structure and scaling its cell"}, "values": {"unscreened_plasma_energy_of_free_electrons_eV": 5.3, "least_unscreened_plasma_energy_over_polarisations_eV": 1.81, "polarisation_of_plasmon_and_onset": "across c", "lowest_plasmon_eV": 13.11, "interband_onset_eV": null, "reflectance_percent": {"450 nm": 61, "550 nm": 58, "633 nm": 59, "650 nm": 59}, "permittivity_at_633_nm": {"ε1": 2.3, "ε2": 26}, "dip_in_reflectance": {"wavelength_nm": 540, "reflectance_percent": 58}, "interband_ε2": {"0.5 eV": 41, "0.75 eV": 26, "1 eV": 20, "1.25 eV": 25, "1.5 eV": 24, "2 eV": 26, "3 eV": 21, "5 eV": 5.7}, "colour_CIELAB": {"L*": 81, "a*": 1, "b*": -2, "C*": 3}, "sunlight_absorbed_by_an_opaque_piece_percent": 37, "daylight_through_a_10_nm_film_percent": 17, "width_of_hyperbolic_range_eV": 0.05, "absorption_of_a_small_sphere_in_water_um2_per_um3": {"400 to 700 nm": 11, "700 to 1350 nm": 3.8}, "mean_interband_ε2_from_800_to_2500_nm": 25}, "ground_state": {"method": "r²SCAN", "program": "dft", "energy_above_hull_meV_per_atom": 44, "magnetic_order": "none"}, "notes_on_the_results": {"notes": ["The free electrons' plasma energy is 5.30 eV (6.4 across c and 1.8 along c). The plasmon is given for light polarised across c, where the crystal conducts best. With the transitions between bands, the lowest plasmon lies at 13.11 eV, where that polarisation's ε₁ rises through zero and ε₂, with the free electrons' part, is 0.17.", "Up to 8 eV, the mean ε₂ of the transitions between bands has a local peak of 26 at 2.0 eV. For light polarised across c, the ε₂ of the transitions between bands is already over 1 at 0.3 eV, the lowest energy that is looked at, so no onset is given. A clear window, in which it stays under 1 just above the plasmon, is looked for only where the plasmon lies under 5 eV.", "At 633 nm, by axis, ε is −4.5 + 22i across c and 16 + 34i along c.", "The absorption of a small sphere of it in water has no strong, clear peak between 0.5 and 5 eV, but rises to 69 μm² per μm³ by 5 eV. The sphere's plasmon needs ε₁ near −3.5 and a small ε₂.", "From 0.91 eV to 0.96 eV the crystal is hyperbolic: ε₁ is negative for one polarisation and positive for another, and in both larger in size than ε₂. The loss matters least at 0.94 eV, where ε is −31 + 28i across c and 14 + 13i along c. Its lower end is set by the positive ε₁, and just beyond it ε is 13 + 13i along c. Its upper end is set by the negative ε₁, and just beyond it ε is −27 + 28i across c."]}, "run_times": {"this_property": ["r²SCAN single point with independent-particle optics (10 atoms, 294 k-points, 147-point k-mesh for the optics, 129 bands, k·p interpolation between the k-points): 88 s on 4 vCPUs (AMD EPYC)."]}}